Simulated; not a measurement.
{"material": "HfO2, as a (101) film at 0% biaxial strain", "series": ["HfO2, in a cell of 32 formula units, as a film at 0% strain: the film's plane changes", "Fluorite oxides, in a cell of 32 formula units, as a (101) film at 0% strain: the host changes", "HfO2, in a cell of 32 formula units, as a (101) film: the strain changes"], "method": "Plane-wave PAW DFT in our DFT code, with static nuclei, in a neutral periodic cell of 32 formula units, Hf32O64. Structures were searched with the learned potential PET-MAD, which also proposed the steps, and relaxed on r²SCAN+rVV10's forces at the k-point (¼, ¼, ¼). Values in r²SCAN, PBEsol and LDA are each relaxed again in that functional, on its own lattice, and HSE06's are single points on the r²SCAN+rVV10 structures. Energies, gaps and charges are taken on four k-points that include Γ, after a search for lower electronic states, which also tries spin in the main method, and in the others if the gap is narrow. A gap is between the last filled and the first empty level there, a defect's included. The smooth cutoff is centred at 570 eV, or 510 eV in HSE06. The film is a bulk cell with no surfaces, whose plane is held at this strain from the same composition's stress-free polar phase (positive is tensile). It can stretch and shear out of that plane. The polar phase's long axis is a, its polar and spacer layers alternate along b, and its polar axis is c. Space groups are those of the pure oxides. Each phase was tested for a plateau by relaxing its atoms further, towards 0.001 eV/Å, and then its cell if they moved, and any fall of over 0.5 meV per formula unit was kept. Coordinations are Hoppe's effective ones, with their weighted bond lengths. Each rival phase is clamped to the same plane, in the lowest of the orientations that fit it best. The polar phase has the film's named orientation, and is listed again in its own lowest one, which is the fair match for its rivals. Lattices are in the first one's axes. The other methods keep the main one's orientations, which needn't be their lowest, as the functionals differ in how far they favour a denser one. A phase that wasn't found may last in an orientation that fits less well. Two cells' levels are lined up by the mean electrostatic potential at their O atoms. There is no vibrational, surface or interface energy.", "known_errors": ["The checks against measurements give mean differences, for r²SCAN+rVV10 unless another method is named. Our marks were set beforehand. A value's is in brackets, and changes between compositions or stresses have to be within 50% of their size, with 80% going the right way.", "The polar phase's lattice constants, against measured ones of HfO2 with Ce, Y or Zr and of ZrO2: 0.6% off on 16 values (mark 1%). This met our marks.", "The HSE06 gap, against a film of Hf0.5Zr0.5O2: 6% too high on 1 value (mark 10%). This met our marks.", "The tetragonal phase's energy over the monoclinic's at 0 K, against the heats of that change in hot HfO2 and ZrO2: 28% too high on 2 values (mark 30%); the change is 98% off. This missed our marks.", "Whether the dopants with which one lab found a high remanent polarisation (Y, La, Sr, Ba, Nd, Sm and Er) favour polar over monoclinic HfO2, at 6.25%, more than those with a low one (Al, Ga, In, Mg, Co and Ni): 42 of 42 pairs go the right way. This met our marks. The order within either group wasn't tested.", "Which way HfO2's phases move with more Y, Sr, Ba, Mg or Ce, against experiment: 5 of 6 go the right way. This met our marks. The wrong one is Mg's.", "Other dopants weren't checked, nor the effects of vacancies or strain.", "VASP's r²SCAN+rVV10 differs by 6% on 23 energies (of 36 meV per formula unit on average).", "In undoped crystals, on 33 energies (of 47 meV per formula unit on average), the differences from the RPA are 6% for r²SCAN+rVV10, 33% for r²SCAN, 13% for PBEsol, 35% for LDA and 50% for HSE06.", "A doped cell's stress-free phases are searched twice, the second time harder. So a lower form may remain.", "Another quasi-random arrangement of the dopants changed 84 energies between phases by 24% on average, and 28 meV per formula unit at most."], "doubts": ["Some of these results are doubtful; see the notes after them."], "energy_over_the_polar_phase_meV_per_formula_unit": {"monoclinic (P2₁/c)": {"r²SCAN+rVV10": 71.5, "r²SCAN": 42.4, "PBEsol": 64.8, "LDA": 97.2, "HSE06": 25.4, "methods_agree_on_the_sign": "yes"}, "antipolar orthorhombic (Pbca)": {"r²SCAN+rVV10": -18.6, "r²SCAN": -15.0, "PBEsol": -15.7, "LDA": -17.5, "HSE06": -14.2, "methods_agree_on_the_sign": "yes"}, "tetragonal (P4₂/nmc)": {"r²SCAN+rVV10": 82.9, "r²SCAN": 84.2, "PBEsol": 76.8, "LDA": 70.1, "HSE06": 79.7, "methods_agree_on_the_sign": "yes"}, "best-oriented polar": {"r²SCAN+rVV10": 0.0, "r²SCAN": 0.0, "PBEsol": 0.0, "LDA": 0.0, "HSE06": 0.0, "methods_agree_on_the_sign": "too close to tell"}}, "lowest_of_these": {"r²SCAN+rVV10": "antipolar", "r²SCAN": "antipolar", "PBEsol": "antipolar", "LDA": "antipolar", "HSE06": "antipolar"}, "changes": {"from": "HfO2, stress-free", "the monoclinic (P2₁/c) phase's energy over that of the polar phase in the film's named orientation, in meV per formula unit": {"r²SCAN+rVV10": 115.7, "r²SCAN": 104.1, "PBEsol": 125.6, "LDA": 146.8, "HSE06": 94.7, "methods_agree_on_the_sign": "yes"}, "the antipolar orthorhombic (Pbca) phase's energy over that of the polar phase in the film's named orientation, in meV per formula unit": {"r²SCAN+rVV10": 1.2, "r²SCAN": 1.0, "PBEsol": 1.0, "LDA": 1.1, "HSE06": -0.8, "methods_agree_on_the_sign": "too close to tell"}, "the tetragonal (P4₂/nmc) phase's energy over that of the polar phase in the film's named orientation, in meV per formula unit": {"r²SCAN+rVV10": 1.6, "r²SCAN": 1.5, "PBEsol": 1.5, "LDA": 1.8, "HSE06": 2.5, "methods_agree_on_the_sign": "too close to tell"}, "the polar phase's gap, in eV": {"r²SCAN+rVV10": -0.01, "r²SCAN": 0.0, "PBEsol": 0.0, "LDA": 0.0, "HSE06": 0.0, "methods_agree_on_the_sign": "too close to tell"}, "the polar phase's last filled and first empty levels, in eV": {"HSE06": [0.0, 0.0]}}, "phases": {"polar orthorhombic (Pca2₁)": {"search": "PET-MAD relaxed 1 start, of which 1 kept this phase, and r²SCAN+rVV10 refined 1.", "r²SCAN+rVV10": {"a_b_c_A": [5.231, 5.019, 5.043], "volume_per_cation_site_A3": 33.1, "by_element": {"Hf": {"coordination": 6.8, "bond_A": 2.132, "bader_charge_e": 2.73}, "O": {"coordination": 3.4, "bond_A": 2.131, "bader_charge_e": -1.37}}, "mean_anion_shifts_from_fluorite_A": {"tetragonal_along_a": 0.351, "polar_along_c": 0.286, "antipolar_along_c": 0.286}, "mean_stress_in_the_plane_GPa": 0.0}, "r²SCAN": {"a_b_c_A": [5.246, 5.03, 5.059]}, "PBEsol": {"a_b_c_A": [5.228, 5.018, 5.041]}, "LDA": {"a_b_c_A": [5.182, 4.977, 4.997]}, "gap_eV": {"r²SCAN+rVV10": 4.97, "r²SCAN": 4.98, "PBEsol": 4.38, "LDA": 4.37, "HSE06": 6.14}}, "monoclinic (P2₁/c)": {"search": "PET-MAD relaxed 2 starts, of which 2 kept this phase, and r²SCAN+rVV10 refined 2.", "r²SCAN+rVV10": {"a_b_c_A": [5.139, 5.019, 5.503], "angles_deg": [90.0, 86.0, 90.0], "volume_per_cation_site_A3": 35.4, "by_element": {"Hf": {"coordination": 5.9, "bond_A": 2.095, "bader_charge_e": 2.74}, "O": {"coordination": 3.0, "bond_A": 2.097, "bader_charge_e": -1.37}}, "mean_stress_in_the_plane_GPa": 2.6}, "r²SCAN": {"a_b_c_A": [5.15, 5.03, 5.533], "angles_deg": [90.0, 86.0, 90.0]}, "PBEsol": {"a_b_c_A": [5.139, 5.018, 5.503], "angles_deg": [90.0, 86.0, 90.0]}, "LDA": {"a_b_c_A": [5.102, 4.977, 5.434], "angles_deg": [90.0, 86.1, 90.0]}, "gap_eV": {"r²SCAN+rVV10": 5.26, "r²SCAN": 5.22, "PBEsol": 4.61, "LDA": 4.62, "HSE06": 6.41}, "last_filled_and_first_empty_levels'_shifts_from_the_polar_phase_eV": {"HSE06": [-0.22, 0.04]}}, "antipolar orthorhombic (Pbca)": {"search": "PET-MAD relaxed 4 starts, of which 4 kept this phase, and r²SCAN+rVV10 refined 4.", "r²SCAN+rVV10": {"a_b_c_A": [5.214, 5.019, 5.044], "angles_deg": [90.0, 90.2, 90.0], "volume_per_cation_site_A3": 33.0, "by_element": {"Hf": {"coordination": 6.9, "bond_A": 2.136, "bader_charge_e": 2.73}, "O": {"coordination": 3.5, "bond_A": 2.134, "bader_charge_e": -1.37}}, "mean_stress_in_the_plane_GPa": 1.3}, "r²SCAN": {"a_b_c_A": [5.226, 5.03, 5.06], "angles_deg": [90.0, 90.2, 90.0]}, "PBEsol": {"a_b_c_A": [5.212, 5.018, 5.042], "angles_deg": [90.0, 90.2, 90.0]}, "LDA": {"a_b_c_A": [5.17, 4.977, 4.997], "angles_deg": [90.0, 90.1, 90.0]}, "gap_eV": {"r²SCAN+rVV10": 4.87, "r²SCAN": 4.86, "PBEsol": 4.27, "LDA": 4.27, "HSE06": 6.04}, "last_filled_and_first_empty_levels'_shifts_from_the_polar_phase_eV": {"HSE06": [-0.11, -0.21]}}, "tetragonal (P4₂/nmc)": {"search": "PET-MAD relaxed 2 starts, of which 2 kept this phase, and r²SCAN+rVV10 refined 2.", "r²SCAN+rVV10": {"a_b_c_A": [5.185, 5.019, 5.054], "angles_deg": [90.0, 90.4, 90.0], "volume_per_cation_site_A3": 32.88, "by_element": {"Hf": {"coordination": 6.6, "bond_A": 2.137, "bader_charge_e": 2.74}, "O": {"coordination": 3.3, "bond_A": 2.137, "bader_charge_e": -1.37}}, "mean_stress_in_the_plane_GPa": -1.1}, "r²SCAN": {"a_b_c_A": [5.208, 5.03, 5.066], "angles_deg": [90.0, 90.4, 90.0]}, "PBEsol": {"a_b_c_A": [5.176, 5.018, 5.053], "angles_deg": [90.0, 90.5, 90.0]}, "LDA": {"a_b_c_A": [5.113, 4.977, 5.013], "angles_deg": [90.0, 90.6, 90.0]}, "gap_eV": {"r²SCAN+rVV10": 5.21, "r²SCAN": 5.26, "PBEsol": 4.57, "LDA": 4.47, "HSE06": 6.37}, "last_filled_and_first_empty_levels'_shifts_from_the_polar_phase_eV": {"HSE06": [-0.16, 0.06]}}, "non-polar orthorhombic (Pbcn)": {"search": "PET-MAD relaxed 2 starts, of which 0 kept this phase, and r²SCAN+rVV10 refined 1.", "not_found": "In r²SCAN+rVV10 it distorted past our own limits for counting it as that phase. It ended 0.19 Å rms from the pure Pbcn phase, with 0 atoms over 0.7 Å from its sites, and 45% of the way to the monoclinic phase. That end lies at +71.5 meV per formula unit from the polar phase."}, "best-oriented polar": {"search": "PET-MAD relaxed 4 starts, of which 4 kept this phase, and r²SCAN+rVV10 refined 4.", "r²SCAN+rVV10": {"a_b_c_A": [5.231, 5.019, 5.043], "volume_per_cation_site_A3": 33.1, "by_element": {"Hf": {"coordination": 6.8, "bond_A": 2.132, "bader_charge_e": 2.73}, "O": {"coordination": 3.4, "bond_A": 2.131, "bader_charge_e": -1.37}}, "mean_stress_in_the_plane_GPa": 0.0}, "r²SCAN": {"a_b_c_A": [5.246, 5.03, 5.059]}, "PBEsol": {"a_b_c_A": [5.228, 5.018, 5.041]}, "LDA": {"a_b_c_A": [5.182, 4.977, 4.997]}, "gap_eV": {"r²SCAN+rVV10": 4.97, "r²SCAN": 4.98, "PBEsol": 4.38, "LDA": 4.37, "HSE06": 6.14}, "last_filled_and_first_empty_levels'_shifts_from_the_polar_phase_eV": {"HSE06": [0.0, 0.0]}}}, "r²SCAN+rVV10_structure_of_the_polar_phase": {"cell_A": [[10.462, 0.0, 0.0], [0.0, 10.037, 0.0], [0.0, 0.0, 10.087]], "fractional_positions": {"Hf": "0.0163 0.0088 0.0000; 0.0163 0.0088 0.5000; 0.9837 0.2412 0.2500; 0.9837 0.2412 0.7500; 0.0163 0.5088 0.0000; 0.0163 0.5088 0.5000; 0.9837 0.7412 0.2500; 0.9837 0.7412 0.7500; 0.2337 0.0088 0.2500; 0.2337 0.0088 0.7500; 0.2663 0.2413 0.0000; 0.2663 0.2412 0.5000; 0.2337 0.5088 0.2500; 0.2337 0.5088 0.7500; 0.2663 0.7413 0.0000; 0.2663 0.7412 0.5000; 0.5163 0.0088 0.0000; 0.5163 0.0088 0.5000; 0.4837 0.2412 0.2500; 0.4837 0.2412 0.7500; 0.5163 0.5088 0.0000; 0.5163 0.5088 0.5000; 0.4837 0.7412 0.2500; 0.4837 0.7412 0.7500; 0.7337 0.0088 0.2500; 0.7337 0.0088 0.7500; 0.7663 0.2412 0.0000; 0.7663 0.2413 0.5000; 0.7337 0.5088 0.2500; 0.7337 0.5088 0.7500; 0.7663 0.7413 0.0000; 0.7663 0.7413 0.5000", "O": "0.1328 0.1452 0.1251; 0.1172 0.1453 0.3751; 0.1328 0.1452 0.6251; 0.1172 0.1453 0.8751; 0.0656 0.4111 0.1817; 0.1842 0.4111 0.4317; 0.0656 0.4111 0.6817; 0.1842 0.4111 0.9317; 0.1328 0.6452 0.1251; 0.1172 0.6453 0.3751; 0.1328 0.6452 0.6251; 0.1172 0.6453 0.8751; 0.0656 0.9111 0.1817; 0.1842 0.9111 0.4317; 0.0656 0.9111 0.6817; 0.1842 0.9111 0.9317; 0.3828 0.1048 0.1251; 0.3672 0.1047 0.3751; 0.3828 0.1048 0.6251; 0.3672 0.1047 0.8751; 0.3157 0.3389 0.1818; 0.4343 0.3389 0.4317; 0.3157 0.3389 0.6818; 0.4343 0.3389 0.9317; 0.3828 0.6048 0.1251; 0.3672 0.6047 0.3751; 0.3828 0.6048 0.6251; 0.3672 0.6047 0.8751; 0.3157 0.8389 0.1818; 0.4343 0.8389 0.4317; 0.3157 0.8389 0.6818; 0.4343 0.8389 0.9317; 0.6328 0.1452 0.1251; 0.6172 0.1453 0.3751; 0.6328 0.1452 0.6251; 0.6172 0.1453 0.8751; 0.5657 0.4111 0.1817; 0.6842 0.4111 0.4317; 0.5656 0.4111 0.6817; 0.6842 0.4111 0.9317; 0.6328 0.6452 0.1251; 0.6172 0.6453 0.3751; 0.6328 0.6452 0.6251; 0.6172 0.6453 0.8751; 0.5656 0.9111 0.1817; 0.6842 0.9111 0.4317; 0.5656 0.9111 0.6817; 0.6842 0.9111 0.9317; 0.8828 0.1048 0.1251; 0.8672 0.1047 0.3751; 0.8828 0.1048 0.6251; 0.8672 0.1047 0.8751; 0.8157 0.3389 0.1818; 0.9343 0.3389 0.4317; 0.8157 0.3389 0.6818; 0.9343 0.3389 0.9317; 0.8828 0.6048 0.1251; 0.8672 0.6047 0.3751; 0.8828 0.6048 0.6251; 0.8672 0.6047 0.8751; 0.8157 0.8389 0.1818; 0.9343 0.8389 0.4317; 0.8157 0.8389 0.6818; 0.9343 0.8389 0.9317"}}, "notes_on_the_results": {"doubts": ["The cell that is listed as the monoclinic phase is strongly distorted, and lies 29% of the way to another variant of itself."]}, "run_times": ["one phase's search with PET-MAD, and its r²SCAN+rVV10 relaxations in our DFT code, 5 runs (96 atoms): 79 to 106 s each on 4 vCPUs (AMD EPYC).", "tighter r²SCAN+rVV10 relaxations of the phases in our DFT code, 6 runs (96 atoms): 50 to 144 s each on 8 vCPUs (AMD EPYC, Intel Xeon).", "one phase's r²SCAN+rVV10 relaxations in our DFT code as a clamped film, with starts and steps from PET-MAD, 6 runs (96 atoms): 199 to 861 s each on 8 vCPUs (AMD EPYC, Intel Xeon).", "r²SCAN+rVV10 single points in our DFT code, with a search for lower electronic states and Bader charges (96 atoms): 1,664 s on 8 vCPUs (AMD EPYC).", "the phases, bands and saddle relaxed again in r²SCAN, in our DFT code, with steps from PET-MAD (96 atoms): 3,125 s on 8 vCPUs (Intel Xeon).", "tighter r²SCAN relaxations of the phases in our DFT code (96 atoms): 1,159 s on 8 vCPUs (Intel Xeon).", "r²SCAN single points in our DFT code, with a search for lower electronic states (96 atoms): 659 s on 8 vCPUs (AMD EPYC).", "the phases, bands and saddle relaxed again in PBEsol, in our DFT code, with steps from PET-MAD (96 atoms): 1,177 s on 8 vCPUs (AMD EPYC).", "tighter PBEsol relaxations of the phases in our DFT code (96 atoms): 402 s on 8 vCPUs (AMD EPYC).", "PBEsol single points in our DFT code, with a search for lower electronic states (96 atoms): 337 s on 8 vCPUs (Intel Xeon).", "the phases, bands and saddle relaxed again in LDA, in our DFT code, with steps from PET-MAD (96 atoms): 2,058 s on 8 vCPUs (AMD EPYC).", "tighter LDA relaxations of the phases in our DFT code (96 atoms): 340 s on 8 vCPUs (Intel Xeon).", "LDA single points in our DFT code, with a search for lower electronic states (96 atoms): 289 s on 8 vCPUs (AMD EPYC).", "HSE06 single points in our DFT code, with a search for lower electronic states (96 atoms): 8,329 s on 16 vCPUs (Intel Xeon).", "HSE06 single points in our DFT code, with a search for lower electronic states (96 atoms): 87 s on one H100."]}